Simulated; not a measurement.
{"formula": "V3Ru4Zn", "space_group": "Pmmm", "property": "magnetic ground state among collinear orders", "method": {"name": "r²SCAN", "program": "dft", "known_error": "On metals of V to Ni other than oxides and halides in our tests, it told rightly whether a magnet has a net moment or is an antiferromagnet in 82 of 96, made strong magnets' net moments 14% too large on average, and gave moments to 13 of 22 that have no magnetic order. Its competing phases and elements may have used any of our builds. Put on one zero, their energies agreed within 0.13 meV per atom in nine of ten, but about one magnetic run in fifty ended in another state."}, "notes": ["The moments are spins alone, and a site's is that within a sphere whose radius is about 0.4 of its atom's shortest bond.", "A label such as V1 counts that element's sites, in the structure's order.", "The polarisation is averaged over about 0.1 eV.", "Moments that are too large can reverse the polarisation's sign, as they do in iron.", "In our tests r²SCAN made most magnetic metals' net moments too large, a few by over half. A weak moment can be several times too large, and even a large one may not be real."], "caution": "Some of these results are doubtful; see the notes after them.", "structure": {"cell": {"a": 2.998, "b": 4.229, "c": 8.402}, "sites": [["V", "1a", 0, 0, 0], ["V", "2r", 0, 0.5, 0.259], ["Ru", "1f", 0.5, 0.5, 0], ["Ru", "1h", 0.5, 0.5, 0.5], ["Ru", "2s", 0.5, 0, 0.2403], ["Zn", "1c", 0, 0, 0.5]], "relaxed_in": "r²SCAN", "starting_structure": "a calculated one from the Alexandria database"}, "values": {"magnetic_order": "ferromagnetic", "kind_of_order_is_decided_in_this_method": false, "net_moment_μB_per_formula_unit": 0.45, "magnetisation_T": 0.05, "site_moments_μB": {"V1": 0.07, "V2": 0.3, "Ru1": -0.04, "Ru2": -0.09, "Ru3": -0.07}, "spin_polarisation_at_fermi_level_percent": 35, "list_of_orders": [{"order": "no moments", "energy_meV_per_magnetic_atom": -0.3}, {"order": "parallel spins", "energy_meV_per_magnetic_atom": 0}]}, "ground_state": {"method": "r²SCAN", "program": "dft", "energy_above_hull_meV_per_atom": 45}, "notes_on_the_results": {"notes": ["By their coarse meshes of k-points, the list's energies can be several meV off.", "The crystal lies 45 meV per atom above another structure of this formula, one built by analogy with a form of V₃Ru₄Si, in space group R-3m.", "The magnetic order is undecided, since the lowest states are too close to rank with confidence. One of them has no moments, and the values are for another. DFT often gives a metal weak moments that the real one lacks, so this one's may not be real.", "This is the lowest state found from 17 collinear starts. The list's distances and energies, per magnetic atom, are from rougher runs with fewer k-points, on the structure relaxed from parallel spins. With the full k-points, and relaxed only where that promised a gain, the best other state lies 1.0 meV per magnetic atom higher. The atoms that count as magnetic here are 2/3 of the V."]}}